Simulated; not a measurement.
{"material": "amorphous SiO₂/largely crystalline HfO₂ with an oxide layer of 75% Sn and 25% Sr", "family": "dipole layers between amorphous silica and largely crystalline hafnia", "design": {"dopant": "Sr", "codopant": "Sn", "share": 75}, "added_cations_1e14_per_cm2": {"Sn": 5.44, "Sr": 1.81}, "method": "Learned potentials made this structure. NEP89 quenched the two films, and PET-MAD relaxed them, and then, with every mass set to 25 u, melted the middle of the stack at 5000 K, held it at 3200 K for 4.5 ps, cooled it to 1400 K in 9 ps and then to 100 K, and relaxed it. r²SCAN at 500 eV (PAW, Γ point, dipole correction) then relaxed it for up to 12 steps, towards 0.12 eV/Å. Atoms tagged 0 stayed where the potentials put them, and those tagged 2 moved as one body. The undoped stacks' and crystalline oxides' values were calculated beforehand in the DFT code, with the same PAW files. A threshold shift is the vacuum step of a blank, which is the same stack with a layer of HfO₂, less this stack's.", "check_against_measurements": "This method missed its check: for six elements, differences between mean shifts were 0.32 V off, where 0.25 was allowed and predicting no change gives 0.44. That supports a large change's direction, and not its size. The other quantities are unchecked. No measured shift was compared for Sn. Measured with Sr alone, in other stacks: the most negative of five caps of unknown dose (Kirsch et al., Applied Physics Letters, 2008), whose shifts were 0.25 to 0.6 V in size (Sivasubramani et al., VLSI Symposium 2007).", "limits": "There is no silicon channel, gate metal or fixed charge, and the layer was put at the interface by hand. The potentials have no explicit long-range electrostatics. PET-MAD's energies favour large dipoles more than r²SCAN's do, so it probably exaggerates differences between layers. The slab's free faces can set its gap. The melt's height is fixed by an assumed volume for each oxide, which the added thickness mostly repeats.", "note": "This is one small glass. Its step scatters from glass to glass by 0.6 to 1.2 V, depending on the layer, so only the mean of many is a prediction. A state's shares are as the DFT code divides it among the atoms, and another division would give other shares.", "zero_of_the_shifts": "The blank only adds HfO₂ to HfO₂, which should shift nothing, yet its vacuum step lies 0.26 ± 0.05 V from that of the stack with no layer, for an unknown cause. So the zero of these shifts is unsure by about that much, and those from the blank were mostly more negative than the measured ones.", "threshold_shift_of_all_cells_V": {"mean": -0.288, "standard_error": 0.073, "cells": 123, "mean_from_the_stack_with_no_layer": -0.022}, "r2SCAN": {"vacuum_step_hafnia_less_silica_eV": -2.04, "slab_gap_eV": 2.616, "highest_filled_state_shares": {"O": 0.94, "Si": 0.04, "Hf": 0.0, "Sn": 0.0, "Sr": 0.01}, "lowest_empty_state_shares": {"O": 0.59, "Si": 0.01, "Hf": 0.09, "Sn": 0.28, "Sr": 0.01}, "threshold_shift_V": 0.625, "largest_force_left_eV_per_angstrom": 0.287, "dopants": {"Sn": {"effective_coordination_number": 4.87, "oxygen_bond_angstrom": 2.022, "share_of_its_oxygens_on_Si": 0.2, "share_of_its_oxygens_on_Hf": 0.68}, "Sr": {"effective_coordination_number": 5.1, "oxygen_bond_angstrom": 2.615, "share_of_its_oxygens_on_Si": 0.45, "share_of_its_oxygens_on_Hf": 0.55}}, "Si_O_Si_bridges": 42, "oxygens_on_one_Si": 12, "O_O_bonds": 0}, "structure_from_the_learned_potentials": {"cell_angstrom": [10.5, 10.5, 29.0], "elements": "O O O O O Si Si O Si Si Si O Si Si O O O Si O Si Si O O Si Si Si O O O O O Si O O O O O O O O Si O O O Si O O O O O O O O Si O O O Si Si O Si Si Si O Si O Si O O O O O Hf O O O Hf O Hf O O O O O O O Hf O O O Hf Hf O O O O Hf O O O O O O Hf Hf O Hf O Hf O O Hf O O Hf Hf O O Hf O Hf O Hf O Hf O Hf O O Hf O Hf O O Hf O O O O O O O Hf Hf O O O O O O Sn O O O Sr O Sn O Sr O Sn Sn O O Sn Sn", "tags": "1010110000001111001011010011000100110011101000010101110010110100101101102112222212121122122122212121111111122221112221122112111222121212212112111111111111111111111111", "positions_angstrom": [[0.617, 9.189, 11.34], [6.463, 9.793, 5.128], [9.506, 7.348, 10.227], [7.145, 3.904, 5.509], [5.964, 1.713, 16.412], [9.244, 0.796, 8.841], [5.062, 9.721, 5.966], [4.737, 3.018, 6.052], [2.286, 0.317, 6.046], [1.471, 7.931, 7.315], [6.609, 5.971, 8.402], [3.157, 4.156, 7.782], [2.549, 4.696, 13.717], [1.054, 8.416, 12.695], [1.156, 8.171, 8.909], [3.506, 5.29, 12.475], [5.326, 6.929, 8.027], [5.747, 4.28, 6.244], [2.936, 5.613, 15.078], [3.699, 2.698, 7.242], [0.002, 8.621, 9.968], [5.092, 4.041, 10.258], [3.79, 0.089, 5.41], [3.184, 6.437, 11.308], [8.681, 3.822, 6.077], [6.807, 9.943, 8.396], [9.644, 9.883, 9.47], [4.969, 9.643, 11.904], [4.597, 8.189, 5.857], [6.177, 4.528, 7.795], [0.676, 4.201, 8.421], [4.32, 2.703, 9.948], [8.748, 3.639, 7.697], [8.982, 10.395, 5.189], [2.275, 7.479, 12.136], [7.1, 6.069, 9.967], [1.889, 9.407, 6.758], [8.011, 6.479, 7.681], [9.747, 2.138, 9.597], [7.605, 0.791, 8.821], [2.204, 4.32, 9.114], [4.516, 2.015, 8.461], [8.348, 1.423, 14.971], [9.978, 0.842, 7.406], [9.97, 1.032, 5.79], [5.452, 10.163, 7.506], [8.366, 7.775, 5.366], [2.661, 3.051, 10.037], [2.732, 6.909, 7.063], [4.854, 1.54, 10.93], [0.962, 0.732, 5.182], [5.357, 7.422, 14.275], [5.342, 1.264, 13.512], [4.524, 0.668, 12.231], [9.45, 2.54, 5.43], [2.49, 1.681, 6.92], [4.617, 7.189, 10.942], [7.912, 9.303, 5.707], [5.707, 8.451, 11.132], [6.398, 9.028, 9.738], [9.066, 6.73, 6.421], [8.653, 6.033, 10.578], [4.341, 6.862, 6.718], [4.889, 5.607, 5.812], [6.876, 7.947, 13.893], [9.337, 5.275, 5.739], [9.763, 3.626, 8.943], [6.824, 7.883, 12.223], [0.046, 7.358, 6.751], [2.463, 5.701, 10.015], [9.29, 4.673, 10.034], [7.828, 9.237, 7.341], [9.513, 9.37, 22.332], [4.812, 4.235, 18.773], [0.299, 2.144, 13.637], [0.126, 0.62, 22.052], [6.844, 7.619, 23.422], [5.693, 2.37, 23.862], [4.253, 2.368, 22.342], [2.885, 9.361, 23.804], [9.032, 9.388, 20.124], [0.441, 5.87, 23.868], [1.325, 9.423, 13.93], [5.693, 5.873, 23.862], [2.96, 3.157, 13.978], [9.347, 2.283, 20.171], [6.845, 4.12, 23.428], [2.884, 5.864, 23.816], [7.095, 5.638, 19.571], [0.126, 4.118, 22.055], [9.51, 2.37, 22.334], [8.499, 4.142, 19.636], [2.848, 0.618, 21.857], [5.373, 4.118, 22.046], [2.884, 2.36, 23.821], [3.88, 3.112, 16.813], [9.512, 5.87, 22.33], [4.135, 2.236, 20.226], [0.441, 2.367, 23.872], [7.197, 2.853, 18.821], [3.905, 9.36, 20.212], [1.481, 9.534, 19.359], [8.505, 5.644, 12.14], [9.738, 5.768, 13.744], [2.442, 7.76, 19.53], [0.641, 1.014, 16.109], [2.164, 2.061, 16.972], [5.374, 7.616, 22.036], [4.256, 5.866, 22.341], [2.851, 7.606, 21.856], [8.132, 2.373, 23.8], [5.358, 6.204, 18.826], [8.578, 0.145, 17.575], [1.877, 2.27, 18.996], [1.593, 7.615, 23.441], [1.591, 4.115, 23.448], [8.101, 4.12, 21.843], [3.789, 0.613, 18.122], [2.653, 0.551, 19.81], [8.101, 0.624, 21.842], [6.842, 0.62, 23.425], [3.845, 5.996, 20.237], [5.351, 2.268, 18.3], [8.132, 9.37, 23.792], [3.08, 4.004, 19.785], [9.492, 5.938, 20.247], [8.281, 7.517, 19.656], [2.848, 4.107, 21.864], [0.442, 9.367, 23.869], [4.258, 9.366, 22.334], [1.736, 4.976, 18.845], [1.593, 0.616, 23.443], [5.574, 4.18, 14.494], [0.129, 7.62, 22.047], [1.756, 0.887, 13.957], [5.693, 9.37, 23.855], [8.133, 5.874, 23.794], [6.334, 8.027, 19.315], [8.103, 7.618, 21.84], [9.262, 4.732, 17.818], [6.243, 0.492, 19.186], [5.371, 0.62, 22.04], [8.217, 5.923, 16.436], [5.149, 9.435, 18.42], [3.134, 1.029, 15.436], [1.122, 7.311, 18.055], [8.575, 7.444, 17.671], [0.9, 3.621, 16.41], [10.322, 7.52, 13.184], [7.445, 9.33, 14.442], [9.87, 2.564, 15.301], [5.925, 9.402, 16.682], [7.822, 6.734, 14.554], [6.087, 5.956, 16.865], [10.447, 9.084, 16.768], [3.941, 7.67, 18.176], [7.254, 0.169, 15.96], [2.936, 0.689, 12.438], [6.068, 4.877, 12.094], [10.2, 6.446, 15.801], [8.227, 0.699, 19.497], [4.64, 2.406, 14.974], [0.992, 4.921, 13.428], [8.872, 4.339, 15.086], [0.657, 5.477, 17.297], [4.874, 5.834, 15.29]]}, "structure_after_r2SCAN": {"cell_angstrom": [10.5, 10.5, 29.0], "elements": "O O O O O Si Si O Si Si Si O Si Si O O O Si O Si Si O O Si Si Si O O O O O Si O O O O O O O O Si O O O Si O O O O O O O O Si O O O Si Si O Si Si Si O Si O Si O O O O O Hf O O O Hf O Hf O O O O O O O Hf O O O Hf Hf O O O O Hf O O O O O O Hf Hf O Hf O Hf O O Hf O O Hf Hf O O Hf O Hf O Hf O Hf O Hf O O Hf O Hf O O Hf O O O O O O O Hf Hf O O O O O O Sn O O O Sr O Sn O Sr O Sn Sn O O Sn Sn", "tags": "1010110000001111001011010011000100110011101000010101110010110100101101102112222212121122122122212121111111122221112221122112111222121212212112111111111111111111111111", "positions_angstrom": [[0.561, 9.118, 11.326], [6.463, 9.793, 5.128], [9.466, 7.311, 10.223], [7.145, 3.904, 5.509], [5.629, 1.653, 16.296], [9.238, 0.79, 8.834], [5.062, 9.721, 5.966], [4.737, 3.018, 6.052], [2.286, 0.317, 6.046], [1.471, 7.931, 7.315], [6.609, 5.971, 8.402], [3.157, 4.156, 7.782], [2.424, 4.631, 13.498], [1.015, 8.312, 12.65], [1.133, 8.159, 8.904], [3.513, 5.236, 12.381], [5.326, 6.929, 8.027], [5.747, 4.28, 6.244], [2.794, 5.502, 14.877], [3.699, 2.698, 7.242], [-0.046, 8.585, 9.937], [5.064, 4.14, 10.187], [3.79, 0.089, 5.41], [3.222, 6.416, 11.247], [8.681, 3.822, 6.077], [6.807, 9.943, 8.396], [9.617, 9.87, 9.464], [4.956, 9.722, 11.721], [4.597, 8.189, 5.857], [6.177, 4.528, 7.795], [0.676, 4.201, 8.421], [4.311, 2.788, 9.906], [8.748, 3.639, 7.697], [8.982, 10.395, 5.189], [2.241, 7.387, 12.11], [7.052, 6.056, 9.96], [1.889, 9.407, 6.758], [8.011, 6.479, 7.681], [9.747, 2.13, 9.603], [7.596, 0.802, 8.824], [2.196, 4.334, 9.096], [4.516, 2.015, 8.461], [7.927, 1.45, 14.758], [9.978, 0.842, 7.406], [9.97, 1.032, 5.79], [5.452, 10.163, 7.506], [8.366, 7.775, 5.366], [2.658, 3.068, 10.029], [2.732, 6.909, 7.063], [4.94, 1.778, 11.026], [0.962, 0.732, 5.182], [5.206, 7.548, 14.119], [5.173, 1.188, 13.49], [4.451, 0.686, 12.116], [9.45, 2.54, 5.43], [2.49, 1.681, 6.92], [4.564, 7.268, 10.87], [7.912, 9.303, 5.707], [5.688, 8.466, 11.057], [6.429, 9.002, 9.692], [9.066, 6.73, 6.421], [8.578, 6.011, 10.554], [4.341, 6.862, 6.718], [4.889, 5.607, 5.812], [6.788, 7.906, 13.801], [9.337, 5.275, 5.739], [9.762, 3.616, 8.935], [6.822, 8.007, 12.162], [0.046, 7.358, 6.751], [2.46, 5.716, 9.961], [9.246, 4.647, 10.029], [7.828, 9.237, 7.341], [9.035, 9.205, 22.118], [4.36, 4.091, 18.584], [0.031, 2.012, 13.383], [-0.352, 0.455, 21.839], [6.366, 7.455, 23.209], [5.215, 2.205, 23.648], [3.776, 2.203, 22.129], [2.407, 9.197, 23.591], [8.557, 9.23, 19.917], [-0.037, 5.706, 23.654], [1.305, 9.38, 13.821], [5.216, 5.708, 23.648], [2.771, 3.067, 13.719], [8.907, 2.115, 19.969], [6.367, 3.956, 23.214], [2.406, 5.7, 23.602], [6.653, 5.479, 19.336], [-0.352, 3.953, 21.842], [9.032, 2.205, 22.121], [8.068, 3.99, 19.444], [2.37, 0.454, 21.643], [4.895, 3.953, 21.832], [2.406, 2.196, 23.607], [3.471, 2.956, 16.666], [9.034, 5.705, 22.117], [3.681, 2.071, 20.022], [-0.037, 2.202, 23.658], [6.74, 2.707, 18.687], [3.489, 9.211, 19.988], [1.045, 9.341, 19.197], [8.381, 5.58, 12.099], [9.658, 5.666, 13.655], [2.045, 7.588, 19.319], [0.263, 0.861, 15.875], [1.798, 1.831, 16.772], [4.897, 7.451, 21.823], [3.778, 5.701, 22.128], [2.373, 7.441, 21.643], [7.654, 2.209, 23.586], [4.93, 6.04, 18.548], [8.224, 0.06, 17.388], [1.462, 2.1, 18.782], [1.115, 7.45, 23.228], [1.113, 3.95, 23.234], [7.623, 3.955, 21.629], [3.325, 0.428, 17.884], [2.2, 0.362, 19.599], [7.623, 0.459, 21.629], [6.364, 0.456, 23.212], [3.401, 5.857, 19.999], [4.919, 2.128, 18.156], [7.654, 9.206, 23.579], [2.619, 3.85, 19.586], [9.033, 5.782, 20.04], [7.83, 7.357, 19.427], [2.37, 3.943, 21.65], [-0.036, 9.203, 23.655], [3.78, 9.202, 22.12], [1.11, 4.79, 18.886], [1.115, 0.451, 23.23], [5.41, 4.069, 14.355], [-0.349, 7.456, 21.834], [1.593, 0.851, 13.619], [5.215, 9.205, 23.642], [7.655, 5.709, 23.581], [5.909, 7.868, 19.032], [7.625, 7.453, 21.626], [8.855, 4.49, 17.61], [5.812, 0.322, 18.988], [4.893, 0.455, 21.827], [7.855, 5.704, 16.239], [4.723, 9.283, 18.149], [2.824, 0.962, 15.182], [0.802, 7.104, 17.812], [8.21, 7.23, 17.466], [0.603, 3.475, 16.225], [10.279, 7.459, 13.221], [7.502, 9.145, 14.537], [9.585, 2.399, 15.05], [5.54, 9.394, 16.432], [7.558, 6.57, 14.407], [5.737, 5.824, 16.617], [10.01, 8.832, 16.33], [3.538, 7.53, 17.935], [6.935, 0.138, 15.797], [2.855, 0.678, 12.153], [6.392, 3.822, 12.044], [9.885, 6.257, 15.678], [7.795, 0.54, 19.295], [4.342, 2.368, 14.872], [0.873, 4.844, 13.164], [8.651, 4.188, 14.81], [0.265, 5.254, 17.19], [4.723, 5.839, 14.88]]}, "run_times": ["melt and quench of 2 cells with the learned potential PET-MAD, 64 runs (166 atoms): 2,169 to 5,450 s each on 4 vCPUs (AMD EPYC, Intel Xeon).", "r²SCAN relaxation, 127 runs (166 atoms): 110 to 1,096 s each on 16 vCPUs (AMD EPYC, Intel Xeon).", "HSE06 single point, 4 runs (166 atoms): 696 to 1,161 s each on 16 vCPUs (Intel Xeon)."]}